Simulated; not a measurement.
{"formula": "Ti2GeSi3", "space_group": "Pmmn", "property": "shifts of the vibrations at Γ with pressure", "method": {"name": "harmonic modes at Γ, from force constants by perturbation theory in r²SCAN, in cells with 2% less and more volume, with the shape and atoms relaxed", "program": "The DFT code, with our own scripts for the modes and their slopes", "known_error": "In our only test on a metal, Sb, the slope was nearly twice the measured one, while in 14 insulators without moments, half of 62 measured slopes, all under 10 cm⁻¹ per GPa, were met within 0.4."}, "notes": ["A Grüneisen parameter is −d ln ν/d ln V, and a slope is that times the frequency over the bulk modulus, both at zero pressure and 0 K.", "In our tests, two codes' Grüneisen parameters differed by up to 0.15 for lines above 170 cm⁻¹, and mostly by up to 0.4 for those from 90 to 150, and none under 90 was compared. For a line near 90 cm⁻¹ that pressure softens fast, they were −5.9 and −4.4.", "The k-points can move a metal's low modes far: in our tests a denser mesh raised one by half in one metal, and made a large imaginary one real in another."], "caution": "Some of these results are doubtful; see the notes after them.", "structure": {"origin_choice": 2, "cell": {"a": 3.553, "b": 3.582, "c": 13.816}, "sites": [["Ti", "2a", 0.25, 0.25, 0.1443], ["Ti", "2b", 0.25, 0.75, 0.3567], ["Ge", "2a", 0.25, 0.25, 0.8074], ["Si", "2a", 0.25, 0.25, 0.4999], ["Si", "2b", 0.25, 0.75, 0], ["Si", "2b", 0.25, 0.75, 0.6856]], "relaxed_in": "r²SCAN", "starting_structure": "an ordered model of a disordered alloy, made by putting other elements into a structure from the Materials Project or the Crystallography Open Database and relaxing it with the learned potential PET-OMat"}, "values": {"highest_mode_slope_cm-1_per_GPa": 4.7, "highest_mode_gruneisen_parameter": 1.43, "least_gruneisen_parameter_of_modes_from_50_cm-1": 0.95, "modes": [{"frequency_cm-1": 100, "symmetry": "B3u", "allowed_in": "infrared", "gruneisen_parameter": 2.3, "slope_cm-1_per_GPa": 1.9, "kinetic_energy_and_motion": "Si 50%, Ti 35%, Ge 16%"}, {"frequency_cm-1": 103, "symmetry": "B2g", "allowed_in": "Raman", "gruneisen_parameter": 1.2, "slope_cm-1_per_GPa": 1.0, "kinetic_energy_and_motion": "Ge 59%, Ti 33%"}, {"frequency_cm-1": 106, "symmetry": "B3g", "allowed_in": "Raman", "gruneisen_parameter": 1.3, "slope_cm-1_per_GPa": 1.1, "kinetic_energy_and_motion": "Ge 51%, Ti 35%"}, {"frequency_cm-1": 117, "symmetry": "B2u", "allowed_in": "infrared", "gruneisen_parameter": 1.9, "slope_cm-1_per_GPa": 1.8, "kinetic_energy_and_motion": "Si 57%, Ti 37%"}, {"frequency_cm-1": 128, "symmetry": "Ag", "allowed_in": "Raman", "gruneisen_parameter": 1.6, "slope_cm-1_per_GPa": 1.7, "kinetic_energy_and_motion": "Ge 74%, Si 18%"}, {"frequency_cm-1": 138, "symmetry": "B1u", "allowed_in": "infrared", "gruneisen_parameter": 2.1, "slope_cm-1_per_GPa": 2.4, "kinetic_energy_and_motion": "Ti 63%, Si 37%"}, {"frequency_cm-1": 161, "symmetry": "B2g", "allowed_in": "Raman", "gruneisen_parameter": 1.4, "slope_cm-1_per_GPa": 1.9, "kinetic_energy_and_motion": "Ti 48%, Si 38%"}, {"frequency_cm-1": 173, "symmetry": "B1u", "allowed_in": "infrared", "gruneisen_parameter": 1.5, "slope_cm-1_per_GPa": 2.1, "kinetic_energy_and_motion": "Ge 54%, Ti 29%, Si 18%"}, {"frequency_cm-1": 183, "symmetry": "B3u", "allowed_in": "infrared", "gruneisen_parameter": 1.41, "slope_cm-1_per_GPa": 2.1, "kinetic_energy_and_motion": "Si 69%, Ge 31%"}, {"frequency_cm-1": 187, "symmetry": "B2u", "allowed_in": "infrared", "gruneisen_parameter": 1.36, "slope_cm-1_per_GPa": 2.0, "kinetic_energy_and_motion": "Si 74%, Ge 25%"}, {"frequency_cm-1": 202, "symmetry": "B3g", "allowed_in": "Raman", "gruneisen_parameter": 1.69, "slope_cm-1_per_GPa": 2.8, "kinetic_energy_and_motion": "Ti 76%"}, {"frequency_cm-1": 204, "symmetry": "B3u", "allowed_in": "infrared", "gruneisen_parameter": 1.4, "slope_cm-1_per_GPa": 2.3, "kinetic_energy_and_motion": "Si 86%"}, {"frequency_cm-1": 227, "symmetry": "B2u", "allowed_in": "infrared", "gruneisen_parameter": 1.46, "slope_cm-1_per_GPa": 2.7, "kinetic_energy_and_motion": "Si 55%, Ti 40%"}, {"frequency_cm-1": 264, "symmetry": "Ag", "allowed_in": "Raman", "gruneisen_parameter": 1.32, "slope_cm-1_per_GPa": 2.8, "kinetic_energy_and_motion": "Ti 54%, Si 24%, Ge 21%"}, {"frequency_cm-1": 277, "symmetry": "B1u", "allowed_in": "infrared", "gruneisen_parameter": 1.11, "slope_cm-1_per_GPa": 2.5, "kinetic_energy_and_motion": "Si 80%, Ge 17%; stretches Ge–Si"}, {"frequency_cm-1": 280, "symmetry": "Ag", "allowed_in": "Raman", "gruneisen_parameter": 1.04, "slope_cm-1_per_GPa": 2.3, "kinetic_energy_and_motion": "Si 99%"}, {"frequency_cm-1": 287, "symmetry": "Ag", "allowed_in": "Raman", "gruneisen_parameter": 0.95, "slope_cm-1_per_GPa": 2.2, "kinetic_energy_and_motion": "Si 97%"}, {"frequency_cm-1": 292, "symmetry": "Ag", "allowed_in": "Raman", "gruneisen_parameter": 1.81, "slope_cm-1_per_GPa": 4.2, "kinetic_energy_and_motion": "Ti 76%, Si 20%"}, {"frequency_cm-1": 297, "symmetry": "B2g", "allowed_in": "Raman", "gruneisen_parameter": 1.55, "slope_cm-1_per_GPa": 3.7, "kinetic_energy_and_motion": "Ti 68%, Ge 25%"}, {"frequency_cm-1": 305, "symmetry": "Ag", "allowed_in": "Raman", "gruneisen_parameter": 1.45, "slope_cm-1_per_GPa": 3.5, "kinetic_energy_and_motion": "Ti 58%, Si 41%"}, {"frequency_cm-1": 307, "symmetry": "B3u", "allowed_in": "infrared", "gruneisen_parameter": 1.77, "slope_cm-1_per_GPa": 4.4, "kinetic_energy_and_motion": "Ti 68%, Ge 23%"}, {"frequency_cm-1": 311, "symmetry": "B3g", "allowed_in": "Raman", "gruneisen_parameter": 1.58, "slope_cm-1_per_GPa": 4.0, "kinetic_energy_and_motion": "Ti 62%, Ge 30%"}, {"frequency_cm-1": 315, "symmetry": "B2u", "allowed_in": "infrared", "gruneisen_parameter": 1.58, "slope_cm-1_per_GPa": 4.0, "kinetic_energy_and_motion": "Ti 62%, Ge 31%"}, {"frequency_cm-1": 330, "symmetry": "B2g", "allowed_in": "Raman", "gruneisen_parameter": 1.77, "slope_cm-1_per_GPa": 4.7, "kinetic_energy_and_motion": "Si 97%; stretches Si–Si"}, {"frequency_cm-1": 337, "symmetry": "B2g", "allowed_in": "Raman", "gruneisen_parameter": 1.78, "slope_cm-1_per_GPa": 4.8, "kinetic_energy_and_motion": "Si 95%; stretches Si–Si"}, {"frequency_cm-1": 339, "symmetry": "B3g", "allowed_in": "Raman", "gruneisen_parameter": 1.74, "slope_cm-1_per_GPa": 4.8, "kinetic_energy_and_motion": "Si 98%; stretches Si–Si"}, {"frequency_cm-1": 339, "symmetry": "B3g", "allowed_in": "Raman", "gruneisen_parameter": 1.73, "slope_cm-1_per_GPa": 4.7, "kinetic_energy_and_motion": "Si 94%; stretches Si–Si"}, {"frequency_cm-1": 342, "symmetry": "B1u", "allowed_in": "infrared", "gruneisen_parameter": 1.43, "slope_cm-1_per_GPa": 3.9, "kinetic_energy_and_motion": "Si 68%, Ti 32%"}, {"frequency_cm-1": 347, "symmetry": "B1u", "allowed_in": "infrared", "gruneisen_parameter": 1.7, "slope_cm-1_per_GPa": 4.8, "kinetic_energy_and_motion": "Si 63%, Ti 36%"}, {"frequency_cm-1": 363, "symmetry": "B2g", "allowed_in": "Raman", "gruneisen_parameter": 1.75, "slope_cm-1_per_GPa": 5.1, "kinetic_energy_and_motion": "Si 54%, Ti 45%"}, {"frequency_cm-1": 363, "symmetry": "B3u", "allowed_in": "infrared", "gruneisen_parameter": 1.78, "slope_cm-1_per_GPa": 5.2, "kinetic_energy_and_motion": "Si 53%, Ti 46%"}, {"frequency_cm-1": 408, "symmetry": "B2u", "allowed_in": "infrared", "gruneisen_parameter": 1.4, "slope_cm-1_per_GPa": 4.6, "kinetic_energy_and_motion": "Si 72%, Ti 22%; stretches Ge–Si"}, {"frequency_cm-1": 408, "symmetry": "B3g", "allowed_in": "Raman", "gruneisen_parameter": 1.43, "slope_cm-1_per_GPa": 4.7, "kinetic_energy_and_motion": "Si 72%, Ti 22%; stretches Ge–Si"}], "bulk_modulus_GPa": 124, "percent_change_of_axes_for_1_percent_of_volume": {"a": 0.26, "b": 0.22, "c": 0.52}}, "ground_state": {"method": "r²SCAN", "program": "dft", "energy_above_hull_meV_per_atom": 38, "magnetic_order": "none"}, "notes_on_the_results": {"notes": ["If it's really a metal, free electrons largely hide the infrared lines.", "A separate calculation of its harmonic spectrum, by frozen waves, found no imaginary mode at its own wavevectors."]}, "run_times": {"this_property": ["r²SCAN relaxation in a fixed cell, 6 runs (12 atoms, 504 k-points): from 11 s (2 steps) to 17 s (3 steps) on 16 vCPUs (AMD EPYC), summing to 85 s.", "r²SCAN DFPT Γ-point phonons with their ground state, 3 runs (12 atoms, 504 k-points): 12 to 13 min each on 16 vCPUs (AMD EPYC), summing to 38 min.", "Together these used 10 vCPU-hours."]}}